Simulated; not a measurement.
{"formula": "Bi4Mn6O19", "space_group": "I23", "property": "plasma frequency and Fermi velocity", "method": {"name": "r²SCAN+U (U = 1.7 eV on Mn)", "program": "The DFT code and BoltzTraP2 26.3.1", "known_error": "In our tests on 28 metals, its plasma frequencies missed the measured ones by 13% in the median and were mostly too high, most of all in the magnets Fe and FeSn, at 1.7 and 2.6 times the measured."}, "notes": ["BoltzTraP2 interpolated the bands from 119 irreducible k-points. The sums over the Fermi surface are at 300 K, without spin–orbit coupling. The plasma frequency is Drude's, unscreened. All electrons are taken to have one mean free path λ, which isn't calculated. Correlations that make electrons heavier are left out.", "These figures depend on the U, and this method can leave a real Mott insulator metallic.", "These are the figures of the magnetic order that is given, and can change much with that order.", "The remaining notes are on the crystal's structure and ground state.", "r²SCAN+U can choose the wrong magnetic order, or give one to a crystal that really has none."], "caution": "The crystal's structure or ground state is in some doubt; see the notes after the results.", "structure": {"cell": {"a": 8.655}, "sites": [["Bi", "8c", 0.1642, 0.1642, 0.1642], ["Mn", "12e", 0.1597, 0.5, 0], ["O", "2a", 0, 0, 0], ["O", "12d", 0.3513, 0, 0], ["O", "24f", 0.0317, 0.2862, 0.6732]], "relaxed_in": "r²SCAN+U (U = 1.7 eV on Mn)", "starting_structure": "a calculated one from the Alexandria database"}, "values": {"plasma_frequency_eV": 0.6, "rms_fermi_velocity_1e5_m_per_s": 0.63, "resistivity_times_mean_free_path_1e-16_ohm_m2": 90.7, "spin_polarisation_of_current_percent": 100}, "ground_state": {"method": "r²SCAN+U", "program": "dft", "energy_above_hull_meV_per_atom": 72, "magnetic_order": "ferromagnetic"}, "notes_on_the_results": {"notes": ["The mean plasma frequency is 0.60 eV for the majority spin and 0.00 eV for the minority spin, which add in squares. In these sums the two spins have 0.39 and 0.00 states per eV and atom. With one relaxation time, the current's spin polarisation is 100%, in favour of the majority spin.", "The remaining notes are on the crystal's structure and ground state.", "The ground state's Fermi level lies about 0.2 eV below a gap of about 1.9 eV, with 2 holes between them for every 29 atoms.", "The crystal comes out as a metal with its U, which suits insulators: a U favours moments, and an order of charges or orbitals that would open a gap can be missed."]}, "run_times": {"this_property": ["r²SCAN+U single point with band energies, 7 runs (29 atoms, 256 k-points, spin-polarised): from 36 s (bands at 23 k-points) to 2.3 min (bands at 160 k-points) on 16 vCPUs (AMD EPYC), summing to 11 min.", "BoltzTraP2, band interpolation and Boltzmann transport, 3 runs (29 atoms, 10 bands): from 4 s (23 irreducible k-points) to 4 s (119 irreducible k-points) on 4 vCPUs (Intel Xeon), summing to 12 s.", "Together these used 3.0 vCPU-hours."]}}